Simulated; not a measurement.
{"formula": "Sb2O2(CO3)", "space_group": "Cm", "property": "large polarons", "method": {"name": "r²SCAN+rVV10, by Fröhlich's model and Feynman's solution of it, from the band masses, the Born charges and the vibrations at Γ, with the response to a field in r²SCAN", "program": "dft", "known_error": "In our tests on six simple semiconductors and halides, the electrons' coupling lay within 20% of the value that follows from measurements in five (listed by Devreese, arXiv:cond-mat/0004497) and was half of it in CuCl (whose measured phonon we took from memory), and holes, edges of d or f bands and compounds of Pb, Bi or Po weren't tested."}, "notes": ["Spin–orbit coupling is left out. Where an edge is made of the levels of Sb, other than s levels, it can change that carrier's mass severalfold, and the other values change with the mass.", "Masses are in electron masses, at the polar phonons' energy from each band edge, and α is the Fröhlich coupling. The model leaves out short-range forces, which can trap a carrier whatever its α.", "Here k is in the reciprocal vectors of the cell that is given.", "The remaining notes are on the crystal's structure and ground state.", "The gap in r²SCAN+rVV10 is typically 20 to 30% too narrow, by our tests."], "structure": {"cell": {"a": 5.548, "b": 12.503, "c": 4.148, "beta": 128.42}, "sites": [["Sb", "4b", 0, 0.1573, 0], ["C", "2a", 0.4412, 0, 0.759], ["O", "2a", 0.7044, 0, 0.0999], ["O", "4b", 0.3082, 0.0911, 0.5891], ["O", "4b", 0.3671, 0.2503, 0.2397]], "relaxed_in": "r²SCAN+rVV10", "starting_structure": "a calculated one from the Alexandria database"}, "values": {"electron_frohlich_coupling": 2.21, "electron_polaron_binding_meV": 120, "electron_polaron_mass_m_e": 0.98, "hole_frohlich_coupling": 3.47, "hole_polaron_binding_meV": 191, "hole_polaron_mass_m_e": 3.4, "mean_longitudinal_polar_phonon_meV": 53}, "ground_state": {"method": "r²SCAN+rVV10", "program": "dft", "energy_above_hull_meV_per_atom": 57, "magnetic_order": "none"}, "notes_on_the_results": {"notes": ["ε∞ is 4.12 and ε₀ is 12.8, and 1/ε∞ − 1/ε₀, as a mean over directions, is 0.161. The longitudinal polar modes that screen most lie between 21 and 174 meV. One mean stands for them only roughly.", "Electrons, at Γ: the conductivity mass is 0.63, and α uses ⟨√m⟩² = 0.63. Summed over the polar modes, α is 2.21, and with a mean phonon of 53 meV the length √(ħ/2mω) is 10.7 Å. The polaron is bound by 120 meV, and its mass is 0.98.", "Holes, at a point near k = (0.46, 0, −0.25): the conductivity mass is 1.5, and α uses ⟨√m⟩² = 1.6. Summed over the polar modes, α is 3.47, and with a mean phonon of 52 meV the length √(ħ/2mω) is 6.8 Å. The polaron is bound by 191 meV, and its mass is 3.4."]}, "run_times": {"this_property": ["r²SCAN+rVV10 finite-difference Γ-point phonons with their ground state (8 atoms, 90 k-points): 54 s on 16 vCPUs (Intel Xeon).", "r²SCAN DFPT permittivity and Born charges with their ground state (8 atoms, 90 k-points, further k-points of its own for the field's response): 15 s on 16 vCPUs (Intel Xeon).", "r²SCAN+rVV10 single point with band energies (8 atoms, 90 k-points, bands at 105 k-points): 24 s on 4 vCPUs (Intel Xeon).", "r²SCAN+rVV10 single point with band energies (8 atoms, 90 k-points, bands at 196 k-points): 13 s on 16 vCPUs (Intel Xeon).", "Together these used 23 vCPU-minutes."]}}